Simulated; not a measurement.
{"material": "ErSb on Si(111)", "family": "metallic compounds on silicon and germanium", "design": {"semiconductor": "Si", "face": "(111)", "contact": "ErSb"}, "name": "ErSb on Si(111)", "semiconductor": "Si", "semiconductor_face": "(111)", "contact": "ErSb", "contact_structure": "rock salt", "contact_space_group": "Fm-3m", "spin": "none, so any magnetic order is left out", "terminating_element": null, "segregated_element": null, "method": "Periodic cells of alternating semiconductor and contact, each with two interfaces and its own orientation of the contact, which takes the strain. The learned potential PET-MAD chose each cell's endings and arrangement. Our DFT code then relaxed all but the semiconductor's middle in r²SCAN (PAW, 480 eV). A barrier joins r²SCAN's Fermi level to the bulk's HSE06 band edges through the electrostatic potential in that middle, with spin–orbit coupling in the valence edge. It and the interface energy are means of the cell's two interfaces. The interface energy is against the bulk semiconductor and the strained contact, whose strain energy is the learned potential's, at the chemical potentials given, which are in the middle of any range that is left free, and against the pure element for any added atoms. That with no reservoir has each cell at the potentials that favour it least, of those that the two crystals allow. A relaxation has settled once its forces are under 0.12 eV/Å and the next step promises under 0.03 eV, or once they are under 0.35 eV/Å and two steps have gained under 0.03 eV.", "check_against_measurements": {"summary": "This method failed its comparison with measurements on such contacts. Against published barriers of 12 compound contacts on Si and Ge, half of them sputtered nitrides and most with one reading, it was 0.30 eV off (root mean square). The difference between two contacts was 0.36 eV off, which is worse than the 0.26 eV of predicting none, and had the right sign in only 7 of 18 pairs that differ by 0.2 eV or more. Three of the nitrides, including the worst miss, had an amorphous layer at the interface, which the calculation lacks, but it fails without them too. SiGe and interface energies are unchecked. So these values are this method's, and aren't known to be a real contact's.", "properties": {}}, "known_limit": "Where our DFT code holds a lanthanide's 4f shell in the core, it uses pslibrary's PAW files with an added f projector. That projector was set by agreement with VASP, so a repeat in VASP isn't wholly independent.", "notes": ["with one cell, the barrier is that of the arrangement found, and another search could give a different one", "the 4f electrons of Er are held in the core, as for a trivalent atom", "every interface is clean and at 0 K; the search lets the outer 3 to 4 Å of each crystal mix, which for a reactive metal can take up most or all of the contact, as that may be only 11 Å thick", "the search is short and can miss the lowest arrangement, and the barriers have no image lowering or band bending", "the k-mesh is shifted to leave out the zone's centre, so states at a band's very edge aren't sampled; a negative barrier means that the Fermi level lies in the band, and its size is rough", "VASP supplied the band edges' small steps from the k-mesh to the true extrema, and the spin–orbit shift", "the learned potential was given Y in place of Er"], "electron_barrier_eV": 0.64, "hole_barrier_eV": 0.48, "hse06_band_gap_eV": 1.12, "interface_energy_J_per_m2": 0.79, "interface_energy_with_no_reservoir_J_per_m2": 1.42, "values_are": "means over the cells", "cells_without_a_result": 0, "barrier_standard_error_eV": 0.14, "barrier_standard_error_is": "from the 0.14 eV by which such a contact's cells usually scatter", "chemical_potentials_against_the_elements_eV": {"Si": 0.0, "Er": -1.34, "Sb": -1.34}, "cells": [{"contact_face": "(111)", "contact_strains_percent": [2.4, 2.4], "area_angstrom2": 51.3, "formula": "Er15Sb12Si64", "electron_barrier_eV": 0.64, "hole_barrier_eV": 0.48, "interface_energy_J_per_m2": 0.79, "k_mesh": [4, 4, 1], "largest_force_eV_per_angstrom": 0.057, "relaxation_settled": true, "thickest_mixed_layer_angstrom": 0.0, "contact_atoms": 27, "contact_atoms_over_3.6_angstrom_from_the_semiconductors": 21, "structure_from_the_learned_potential": {"lattice_angstrom": [[7.693, 0.0, 0.0], [-3.846, 6.662, 0.0], [3.198, 1.106, 41.611]], "species": ["Sb", "Sb", "Sb", "Er", "Er", "Er", "Si", "Si", "Si", "Si", "Si", "Si", "Si", "Si", "Si", "Si", "Si", "Si", "Si", "Si", "Si", "Si", "Si", "Si", "Si", "Si", "Si", "Si", "Si", "Si", "Si", "Si", "Si", "Si", "Si", "Si", "Si", "Si", "Si", "Si", "Si", "Si", "Si", "Si", "Si", "Si", "Si", "Si", "Si", "Si", "Si", "Si", "Si", "Si", "Si", "Si", "Si", "Si", "Si", "Si", "Si", "Si", "Si", "Si", "Si", "Si", "Si", "Si", "Si", "Si", "Er", "Er", "Er", "Sb", "Sb", "Sb", "Er", "Er", "Er", "Sb", "Sb", "Sb", "Er", "Er", "Er", "Sb", "Sb", "Sb", "Er", "Er", "Er"], "cartesian_positions_angstrom": [[-0.576, 1.188, -15.474], [-0.733, 5.604, -15.475], [3.213, 3.262, -15.47], [1.916, 5.575, -14.14], [-1.926, 3.349, -13.653], [1.924, 1.126, -13.455], [3.91, 2.176, -11.512], [-1.986, 5.54, -11.512], [0.022, 2.298, -11.51], [1.934, 5.556, -11.342], [-0.011, 0.061, -10.613], [1.988, 3.324, -10.616], [-0.029, 6.624, -10.617], [-1.914, 3.339, -10.576], [0.021, 0.028, -8.251], [1.944, 3.309, -8.254], [-0.021, 6.664, -8.255], [5.776, 3.335, -8.222], [5.765, 1.099, -7.474], [3.845, 4.459, -7.473], [0.024, 4.441, -7.473], [1.931, 1.112, -7.44], [1.923, 1.11, -5.104], [0.0, 4.442, -5.104], [5.77, 1.11, -5.104], [3.846, 4.442, -5.104], [3.846, 2.221, -4.318], [1.923, 5.552, -4.318], [0.0, 2.221, -4.318], [-1.923, 5.552, -4.318], [3.846, 2.221, -1.963], [1.923, 5.552, -1.963], [0.0, 2.221, -1.963], [-1.923, 5.552, -1.963], [-1.923, 3.331, -1.178], [-3.846, 6.662, -1.178], [1.923, 3.331, -1.178], [0.0, 6.662, -1.178], [-1.923, 3.331, 1.178], [-3.846, 6.662, 1.178], [1.923, 3.331, 1.178], [0.0, 6.662, 1.178], [0.0, 4.442, 1.963], [1.923, 1.11, 1.963], [3.846, 4.442, 1.963], [5.77, 1.11, 1.963], [0.0, 4.442, 4.318], [1.923, 1.11, 4.318], [3.846, 4.442, 4.318], [5.77, 1.11, 4.318], [1.923, 5.552, 5.104], [3.846, 2.221, 5.104], [-1.923, 5.552, 5.104], [0.0, 2.221, 5.104], [-0.006, 2.219, 7.439], [-1.945, 5.551, 7.471], [3.852, 2.232, 7.472], [1.924, 5.533, 7.472], [-0.006, 6.661, 8.222], [7.672, 0.021, 8.25], [-1.9, 3.33, 8.254], [1.904, 3.303, 8.252], [3.832, -0.0, 10.577], [7.622, 0.011, 10.61], [1.926, 3.274, 10.613], [-1.899, 3.373, 10.616], [3.83, 4.44, 11.337], [5.703, 1.158, 11.508], [1.888, 1.035, 11.51], [0.056, 4.461, 11.51], [-0.018, 2.224, 13.46], [3.834, 0.004, 13.654], [3.834, 4.455, 14.138], [2.48, 2.176, 15.47], [-1.214, 4.421, 15.474], [6.378, 0.098, 15.479], [1.28, 4.462, 17.302], [1.276, -0.003, 17.299], [5.103, 2.236, 17.305], [-0.012, 2.233, 19.021], [3.831, 4.457, 19.053], [3.831, 0.011, 19.033], [6.398, 0.023, 20.803], [2.554, 2.233, 20.803], [-1.291, 4.444, 20.803], [1.271, 4.457, 22.578], [1.269, 0.012, 22.557], [5.113, 2.236, 22.592], [0.005, 2.234, 24.303], [3.832, 4.469, 24.309], [3.825, 0.002, 24.305]]}, "structure_relaxed_in_r2scan": {"lattice_angstrom": [[7.693, 0.0, 0.0], [-3.846, 6.662, 0.0], [3.201, 1.11, 41.392]], "species": ["Sb", "Sb", "Sb", "Er", "Er", "Er", "Si", "Si", "Si", "Si", "Si", "Si", "Si", "Si", "Si", "Si", "Si", "Si", "Si", "Si", "Si", "Si", "Si", "Si", "Si", "Si", "Si", "Si", "Si", "Si", "Si", "Si", "Si", "Si", "Si", "Si", "Si", "Si", "Si", "Si", "Si", "Si", "Si", "Si", "Si", "Si", "Si", "Si", "Si", "Si", "Si", "Si", "Si", "Si", "Si", "Si", "Si", "Si", "Si", "Si", "Si", "Si", "Si", "Si", "Si", "Si", "Si", "Si", "Si", "Si", "Er", "Er", "Er", "Sb", "Sb", "Sb", "Er", "Er", "Er", "Sb", "Sb", "Sb", "Er", "Er", "Er", "Sb", "Sb", "Sb", "Er", "Er", "Er"], "cartesian_positions_angstrom": [[-0.6, 1.164, -15.4], [-0.738, 5.581, -15.419], [3.224, 3.259, -15.411], [1.9, 5.55, -14.134], [-1.929, 3.335, -13.636], [1.928, 1.111, -13.437], [3.898, 2.173, -11.504], [-1.977, 5.545, -11.498], [0.034, 2.292, -11.505], [1.943, 5.565, -11.358], [-0.003, 0.053, -10.618], [1.981, 3.338, -10.624], [-0.016, 6.632, -10.62], [-1.915, 3.334, -10.598], [0.016, 0.032, -8.259], [1.948, 3.314, -8.264], [-0.024, 6.661, -8.261], [5.775, 3.333, -8.234], [5.76, 1.101, -7.475], [3.847, 4.463, -7.477], [0.021, 4.44, -7.477], [1.927, 1.116, -7.443], [1.923, 1.11, -5.104], [0.0, 4.442, -5.104], [5.77, 1.11, -5.104], [3.846, 4.442, -5.104], [3.846, 2.221, -4.318], [1.923, 5.552, -4.318], [0.0, 2.221, -4.318], [-1.923, 5.552, -4.318], [3.846, 2.221, -1.963], [1.923, 5.552, -1.963], [0.0, 2.221, -1.963], [-1.923, 5.552, -1.963], [-1.923, 3.331, -1.178], [-3.846, 6.662, -1.178], [1.923, 3.331, -1.178], [0.0, 6.662, -1.178], [-1.923, 3.331, 1.178], [-3.846, 6.662, 1.178], [1.923, 3.331, 1.178], [0.0, 6.662, 1.178], [0.0, 4.442, 1.963], [1.923, 1.11, 1.963], [3.846, 4.442, 1.963], [5.77, 1.11, 1.963], [0.0, 4.442, 4.318], [1.923, 1.11, 4.318], [3.846, 4.442, 4.318], [5.77, 1.11, 4.318], [1.923, 5.552, 5.104], [3.846, 2.221, 5.104], [-1.923, 5.552, 5.104], [0.0, 2.221, 5.104], [-0.004, 2.217, 7.448], [-1.944, 5.556, 7.481], [3.855, 2.233, 7.48], [1.92, 5.534, 7.481], [-0.007, 6.665, 8.245], [7.667, 0.019, 8.272], [-1.9, 3.335, 8.27], [1.906, 3.304, 8.268], [3.832, 0.007, 10.616], [7.633, -0.005, 10.636], [1.923, 3.289, 10.632], [-1.91, 3.366, 10.635], [3.826, 4.432, 11.388], [5.719, 1.161, 11.522], [1.88, 1.05, 11.524], [0.049, 4.458, 11.518], [-0.016, 2.24, 13.471], [3.838, 0.017, 13.666], [3.849, 4.473, 14.176], [2.508, 2.191, 15.452], [-1.202, 4.439, 15.466], [6.371, 0.1, 15.466], [1.294, 4.45, 17.274], [1.269, 0.011, 17.272], [5.102, 2.248, 17.276], [-0.016, 2.239, 18.979], [3.838, 4.457, 19.007], [3.84, 0.012, 18.982], [6.4, 0.012, 20.739], [2.554, 2.234, 20.74], [-1.294, 4.456, 20.74], [1.266, 4.456, 22.493], [1.268, 0.011, 22.468], [5.123, 2.228, 22.497], [0.005, 2.22, 24.19], [3.838, 4.456, 24.195], [3.812, 0.016, 24.192]]}}], "notes_on_the_results": {"notes": ["the search could add or remove atoms at the chemical potentials given, as if from a reservoir, and the interface energy includes what that gained; had the two crystals been their only source, with pure elements left over, the same cells would give 1.42 J/m², or less if those elements reacted in turn"]}, "run_times": ["structure search with the learned potential PET-MAD (91 atoms): 400 s on 16 vCPUs (AMD EPYC).", "r²SCAN relaxation in our DFT code (91 atoms): 79 s on 16 vCPUs (Intel Xeon).", "r²SCAN single point in our DFT code (91 atoms): 142 s on 16 vCPUs (AMD EPYC)."]}